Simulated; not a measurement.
{"formula": "BaPbF6", "space_group": "R-3", "property": "large polarons", "method": {"name": "r²SCAN, by Fröhlich's model and Feynman's solution of it, from the band masses, the Born charges and the vibrations at Γ", "program": "dft", "known_error": "In our tests on six simple semiconductors and halides, the electrons' coupling lay within 20% of the value that follows from measurements in five (listed by Devreese, arXiv:cond-mat/0004497) and was half of it in CuCl (whose measured phonon we took from memory), and holes, edges of d or f bands and compounds of Pb, Bi or Po weren't tested."}, "notes": ["Spin–orbit coupling is left out. Where an edge is made of the levels of Pb, other than s levels, it can change that carrier's mass severalfold, and the other values change with the mass.", "Masses are in electron masses, at the polar phonons' energy from each band edge, and α is the Fröhlich coupling. The model leaves out short-range forces, which can trap a carrier whatever its α.", "Here k is in the reciprocal vectors of the cell that is given.", "The remaining notes are on the crystal's structure and ground state.", "The gap of a halide in r²SCAN is typically 25 to 35% too narrow, by our tests."], "caution": "Some of these results are doubtful; see the notes after them.", "values": {"electron_frohlich_coupling": 5.21, "electron_polaron_binding_meV": 193, "electron_polaron_mass_m_e": 3.5, "hole_frohlich_coupling": null, "hole_polaron_binding_meV": null, "hole_polaron_mass_m_e": null, "mean_longitudinal_polar_phonon_meV": 34}, "structure": {"cell": {"a": 7.449, "c": 7.517}, "sites": [["Ba", "3a", 0, 0, 0], ["Pb", "3b", 0, 0, 0.5], ["F", "18f", 0.059, 0.2379, 0.6768]], "relaxed_in": "r²SCAN", "starting_structure": "a calculated one from the Materials Cloud three-dimensional crystals database, as copied in the data set Massive Atomic Diversity"}, "ground_state": {"method": "r²SCAN", "program": "dft", "energy_above_hull_meV_per_atom": 0, "magnetic_order": "none"}, "notes_on_the_results": {"notes": ["ε∞ is 2.58 and ε₀ is 9.65, and 1/ε∞ − 1/ε₀, as a mean over directions, is 0.283. The longitudinal polar modes that screen most lie between 20 and 64 meV. One mean stands for them only roughly.", "Electrons, at Γ: the conductivity mass is 0.81, and α uses ⟨√m⟩² = 0.81. Summed over the polar modes, α is 5.21, and with a mean phonon of 34 meV the length √(ħ/2mω) is 11.7 Å. The polaron is bound by 193 meV, and its mass is 3.5.", "Holes, at a point near k = (0.17, 0.11, 0.82): the conductivity mass is 2.8, and α uses ⟨√m⟩² = 7.2. Summed over the polar modes, α is 15.44, and with a mean phonon of 34 meV the length √(ħ/2mω) is 3.9 Å. The polaron is bound by 968 meV, and its mass is 10000. With the band's anisotropy, the coupling is taken to add to the polaron's mass as α = 21.41 would in a round band. By direction and band, the masses run from about 1.5 to 38 or more, so one mass stands for them only roughly. The polaron's binding and mass are unsure, since so strongly coupled a carrier may well trap itself and hop, which a large polaron's model doesn't describe. None of these numbers for the holes counts as a value, since in some directions their band turns back short of the energy at which its mass is fitted, which can make the conductivity mass several times too light."]}, "run_times": {"this_property": ["r²SCAN DFPT Γ-point phonons, permittivity and Born charges with their ground state (8 atoms, 81 k-points, further k-points of its own for the field's response): 16 s on 16 vCPUs (AMD EPYC).", "r²SCAN single point with band energies, 4 runs (8 atoms, 81 k-points): from 6 s (bands at 1 k-point) to 10 s (bands at 77 k-points) on 4 vCPUs (AMD EPYC), summing to 30 s.", "r²SCAN single point with band energies (8 atoms, 81 k-points, bands at 393 k-points): 8 s on 16 vCPUs (AMD EPYC).", "Together these used 8.4 vCPU-minutes."]}}